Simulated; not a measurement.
{"formula": "CaCo3Pd4O12", "space_group": "Im-3", "property": "electric field gradients and quadrupole couplings", "method": {"name": "r²SCAN+U (U = 2.3 eV on Co)", "program": "dft", "known_error": "In our tests on 74 crystals, none a known magnet or with a U, 83 quadrupole couplings lay typically 10% from the measured ones, but small ones can be far off, and in four salts with nearly degenerate d orbitals Fe's Mössbauer splittings were mostly 1.6 to 3 times too large."}, "notes": ["The gradients are for atoms at rest. Vzz is the tensor's principal value of largest size. A coupling is the size of eQVzz/h, for the isotope's tabulated quadrupole moment Q (Stone, IAEA, INDC(NDS)-0833, 2021).", "The gradients are those of the magnetic state, whose order, uneven filling of the orbitals or slight distortion can give a site a gradient or an asymmetry that the structure's symmetry forbids. Where it makes a site's atoms differ, the largest is given. An NQR line leaves out the hyperfine field of that order, which would split it.", "The remaining notes are on the crystal's structure and ground state.", "r²SCAN+U can choose the wrong magnetic order, or give one to a crystal that really has none."], "caution": "Some of these results are doubtful; see the notes after them.", "values": {"sites": {"Ca": {"Vzz_1e21_V_per_m2": 0.0}, "Co": {"Vzz_1e21_V_per_m2": -5.93, "asymmetry": 0.36, "Vzz_axis": "along ⟨100⟩", "isotope": "59Co", "quadrupole_coupling_size_MHz": 60.2, "highest_NQR_line_MHz": 12.7}, "Pd": {"Vzz_1e21_V_per_m2": null}, "O": {"Vzz_1e21_V_per_m2": -13.9, "asymmetry": 0.67, "isotope": "17O", "quadrupole_coupling_size_MHz": 8.62, "highest_NQR_line_MHz": 2.41}}}, "structure": {"cell": {"a": 7.506}, "sites": [["Ca", "2a", 0, 0, 0], ["Co", "6b", 0, 0.5, 0.5], ["Pd", "8c", 0.25, 0.25, 0.25], ["O", "24g", 0, 0.1709, 0.313]], "relaxed_in": "r²SCAN+U (U = 2.3 eV on Co)", "starting_structure": "a calculated one from the Open Quantum Materials Database"}, "ground_state": {"method": "r²SCAN+U", "program": "dft", "energy_above_hull_meV_per_atom": 113, "magnetic_order": "antiferromagnetic", "kind_of_order_is_decided_in_this_method": false}, "notes_on_the_results": {"notes": ["In 10²¹ V/m², Vzz comes out as −3.7 (asymmetry 0.00) at Pd. That isn't given as a value, since it's what is left of large parts that cancel, on which our codes have disagreed.", "By Löwdin's projections, Co's d orbitals hold 7.18 electrons, and dxy + dx²−y² − (dxz + dyz)/2 − dz² is −0.78, with z along the axis of Vzz. These counts move charge from anions to cations, so they compare only between sites with like neighbours, and to about 0.03 electron. A positive imbalance makes Vzz more positive, but uneven p orbitals, which aren't counted, often outweigh it.", "At O, a coarser mesh of k-points may change the gradient by up to a quarter, or by 0.04 × 10²¹ V/m² where it is small.", "The remaining notes are on the crystal's structure and ground state.", "The magnetic order is undecided, since the lowest states are too close to rank with confidence.", "The electrons with a U may settle in several states, and this is the lowest that a search found in this cell.", "The crystal comes out as a metal with its U, which suits insulators: a U favours moments, and an order of charges or orbitals that would open a gap can be missed."]}, "run_times": {"this_property": ["r²SCAN+U single point with electric field gradients, 2 runs (40 atoms, spin-polarised): 44 s (128 k-points) and 86 s (250 k-points) on 16 vCPUs (Intel Xeon).", "r²SCAN+U single point (40 atoms, 256 k-points, spin-polarised): 80 s on 16 vCPUs (Intel Xeon).", "Together these used 56 vCPU-minutes."]}}